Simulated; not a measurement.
{"formula": "SrGa2B2O7", "space_group": "Cmcm", "property": "lattice thermal conductivity", "of": {"temperature_K": 600}, "method": {"name": "the phonons' Boltzmann equation with three-phonon, four-phonon and isotope scattering, and wave-like tunnelling between branches, on forces from r²SCAN", "program": "The DFT code, phono3py 4.13 and FourPhonon 1.3, with our own scripts for the force constants", "known_error": "In our tests near 300 K, some in PBEsol, crystals that were too anharmonic for this method or had imaginary modes came out at 0.3 to 4 times the measured value."}, "notes": ["An element's sites are numbered in the order in which the structure lists them.", "Wavevectors q are in the reciprocal axes of the conventional cell.", "The remaining notes are on the crystal's structure and ground state.", "The gap in r²SCAN is typically 20 to 30% too narrow, by our tests."], "caution": "Some of these results are doubtful; see the notes after them.", "values": {"conductivity_W_per_m_K": null}, "structure": {"cell": {"a": 11.71, "b": 8.372, "c": 5.702}, "sites": [["Sr", "4c", 0, 0.1835, 0.25], ["Ga", "8g", 0.2091, 0.9157, 0.25], ["B", "8g", 0.1093, 0.5961, 0.25], ["O", "4c", 0, 0.6624, 0.25], ["O", "8e", 0.1298, 0, 0], ["O", "8g", 0.1303, 0.4353, 0.25], ["O", "8g", 0.1996, 0.6965, 0.25]], "relaxed_in": "r²SCAN", "starting_structure": "a measured one from the Crystallography Open Database"}, "ground_state": {"method": "r²SCAN", "program": "dft", "energy_above_hull_meV_per_atom": 5, "magnetic_order": "none"}, "notes_on_the_results": {"notes": ["The conductivity isn't settled, since the calculation gives its phonons a mean width of 8.6% of their frequencies, which is too wide for the method, whose limit is 8%. That width may be the method's error, since the crystal has stiff bonds, with phonons up to 1445 cm⁻¹, and where such bonds swing, as in a molecular ion, this method can overstate four-phonon scattering. Without four-phonon scattering, whose calculated rates are unsure once they are so high, the mean width would be 3.5%. The fitted force constants give no imaginary phonon.", "The solution itself came to 1.39 W/(m K), as a mean over directions. That and the figures below may be far off, and count as no values. In our tests, crystals that were too anharmonic mostly came out at 0.4 to 0.9 times their measured conductivities, but CuI at 4 times. The force constants were fitted to the forces in 58 randomly displaced supercells, with Born charges found by perturbation theory with r²SCAN.", "By direction, the solution came to 1.46 W/(m K) along a, 1.37 along b and 1.35 along c.", "The heat capacity is 3.05 MJ/(m³ K). In displacements as large as classical thermal motion's, the cubic forces are 20% of the harmonic ones. The strongest bonds set that figure, which says little of a loosely held atom. Over all the modes, most of which carry little heat, the phonons' widths are on average 8.6% of their frequencies, and would be 3.5% without four-phonon scattering. Four-phonon collisions make 38% of the scattering of those that carry the heat.", "Half of the heat is carried by phonons below 72 cm⁻¹, and nine tenths below 645, in a spectrum that reaches 1445 and whose widest gap runs from 1046 to 1265. Half is carried by free paths of over 2.9 nm, in modes that hold 1.4% of the heat capacity. Half is carried by phonons that are faster than 2.4 km/s, and half by those that live longer than 1.1 ps. These medians follow whichever modes still carry the heat, so more scattering can raise them.", "By frequency, in steps of 100 cm⁻¹ from zero, the shares of the heat are 59, 17, 6, 3, 1, 3 and 6%, with 4% above 700. By branch, counted from the lowest at each wavevector, the first 6 carry 22, 28, 3, 2, 3 and 1%, and the other 66 together 42%.", "These are the 8 modes with the largest shares of the heat on this mesh of 270 wavevectors, each with its number of equivalent wavevectors, its frequency, speed and lifetime, and their joint share: branch 2 at q = (0, 1/5, 0), ×2, 33 cm⁻¹, 4.0 km/s, 14 ps, 5.3%; branch 2 at q = (1/3, 1/5, 0), ×4, 39 cm⁻¹, 3.1 km/s, 7.2 ps, 3.1%; branch 2 at q = (1/3, 1/5, 1/9), ×8, 43 cm⁻¹, 3.2 km/s, 3.5 ps, 2.9%; branch 2 at q = (1/3, 0, 0), ×2, 37 cm⁻¹, 3.5 km/s, 7.5 ps, 2.7%; branch 1 at q = (0, 0, 1/9), ×2, 15 cm⁻¹, 2.3 km/s, 28 ps, 2.7%; branch 2 at q = (1/3, 0, 1/9), ×4, 40 cm⁻¹, 3.2 km/s, 5.4 ps, 2.6%; branch 1 at q = (0, 1/5, 1/9), ×4, 33 cm⁻¹, 3.4 km/s, 5.4 ps, 2.5%; branch 2 at q = (0, 1/5, 1/9), ×4, 36 cm⁻¹, 3.8 km/s, 3.4 ps, 1.9%. The modes nearest Γ also stand for the longer waves that the mesh misses, so their shares, and those of the lowest frequencies, depend on the mesh. The four-phonon rates are sampled at random, so the lifetime and share of a mode that is scattered mostly that way can be far off.", "It would be 82% higher without four-phonon scattering, 1% higher with one isotope of each element, and the same by relaxation times. The rise without four-phonon scattering is more than those collisions' share suggests, partly since it rests on modes with little other scattering, which are sampled coarsely. Tunnelling between modes gives 40% of it, or 0.55 W/(m K), which is left out of the shares of the heat above. Our own correction for the longest sound waves, which phono3py's mesh samples poorly, gives 7% of the conductivity. In grains of 100 nm, whose walls scatter every phonon, it is 1.32 W/(m K), or 95% as much. Of the heat in those grains, tunnelling aside, half is carried below 80 cm⁻¹ and nine tenths below 655, and the lowest three branches carry 49%. With the bulk crystal's tunnelling, the conductivity within such a grain is 1.39 W/(m K) along a, 1.28 along b and 1.28 along c. Tunnelling isn't calculated again for the mean values without four-phonon scattering, with one isotope of each element and in grains, but is held at 0.55 W/(m K).", "By the fitted force constants, the lowest optical mode at Γ is 66 cm⁻¹, moving the atoms mostly along c, with 47% of its kinetic energy on O (38% on O1), 41% on Sr and 11% on B; and the lowest mode of the waves that double the cell, at q = (1/2, 1/2, 0), is 41 cm⁻¹, moving the atoms mostly along c, with 48% of its kinetic energy on Sr, 35% on Ga and 16% on O.", "At 600 K its phonons are strongly damped. Heat then also shifts their frequencies, which is left out, and can change the value by a third or more. The widths and the four-phonon share may be too high, and the conductivity too low, since the crystal has stiff bonds, with phonons up to 1445 cm⁻¹, and where such bonds swing, as in a molecular ion, this method can overstate four-phonon scattering.", "A separate calculation of its harmonic spectrum, by frozen waves, found no imaginary mode at its own wavevectors."]}, "run_times": {"this_property": ["Drawing of randomly displaced supercells: 3 s on 4 vCPUs (Intel Xeon).", "r²SCAN single point, 56 runs: from 10 s (120 atoms, 2 k-points) to 35 s (120 atoms, 9 k-points) on 16 vCPUs (AMD EPYC), summing to 15 min.", "r²SCAN single point, 6 runs: from 15 s (72 atoms, 3 k-points) to 23 s (72 atoms, 4 k-points) on 4 vCPUs (AMD EPYC), summing to 2.0 min.", "r²SCAN DFPT permittivity and Born charges with their ground state (24 atoms, 36 k-points, further k-points of its own for the field's response): 14 s on 16 vCPUs (AMD EPYC).", "phono3py and FourPhonon, phonon Boltzmann transport with three-phonon scattering and randomly sampled four-phonon processes, after a fit of force constants to given forces (24 atoms, 270 three-phonon q-points): 4.9 min on 16 vCPUs (AMD EPYC).", "Together these used 5.6 vCPU-hours."]}}